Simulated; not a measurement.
{"formula": "LiMgInO3", "space_group": "Imm2", "property": "spin–orbit splittings at the band edges", "method": {"name": "r²SCAN with spin–orbit coupling", "program": "dft", "known_error": "In our tests on 11 semiconductors with no atom heavier than tellurium, r²SCAN's split-off energies were typically 5% under the measured ones (in Carrier and Wei, arXiv:cond-mat/0403409), while its gaps are usually too narrow, and its spin splittings have had only one test against measurement (Sakano et al., arXiv:1205.3005)."}, "notes": ["The bands, and so the gap, were made self-consistent with spin–orbit coupling, with no atom moved.", "Coordinates of k are in the reciprocal axes of the conventional cell.", "The remaining notes are on the crystal's structure and ground state.", "The gap in r²SCAN is typically 20 to 30% too narrow, by our tests."], "structure": {"cell": {"a": 3.099, "b": 4.265, "c": 9.291}, "sites": [["Li", "2a", 0, 0, 0], ["Mg", "2a", 0, 0, 0.3484], ["In", "2a", 0, 0, 0.6731], ["O", "2b", 0, 0.5, 0.0069], ["O", "2b", 0, 0.5, 0.3398], ["O", "2b", 0, 0.5, 0.6937]], "relaxed_in": "r²SCAN", "starting_structure": "a calculated one, made by putting other elements into a structure from the Materials Project or the Crystallography Open Database and relaxing it with the learned potential PET-OMat"}, "values": {"r²SCAN_gap_without_the_coupling_eV": 3.3, "r²SCAN_gap_with_the_coupling_eV": 3.31, "valence_top_at": "zone-boundary point k = (0, 0, 1)", "conduction_bottom_at": "Γ", "valence_spin_splitting_meV": 0, "valence_spin_splitting_coefficient_α_eV_Å": "under 0.05", "conduction_spin_splitting_meV": 0, "conduction_spin_splitting_coefficient_α_eV_Å": "under 0.05"}, "ground_state": {"method": "r²SCAN", "program": "dft", "energy_above_hull_meV_per_atom": 14, "magnetic_order": "none"}, "notes_on_the_results": {"notes": ["Without the coupling, neither edge is a threefold level that lies clear of the other bands, so no split-off energy is given.", "Spins at the valence edge: the band's two branches lie within 1 meV of each other. Near the zone-boundary point k = (0, 0, 1) they have no splitting that is linear in k, or one with a coefficient under 0.05 eV Å. The fit gives about 0.015, which is too small to be resolved here.", "Spins at the conduction edge: the band's two branches lie within 1 meV of each other. Near Γ they have no splitting that is linear in k, or one with a coefficient under 0.05 eV Å. The fit gives about 0.017, which is too small to be resolved here."]}, "run_times": {"this_property": ["r²SCAN+SOC single point with band energies (6 atoms, 144 k-points, with a search for the band edges over many further k-points): 12 s on 16 vCPUs (Intel Xeon)."]}}